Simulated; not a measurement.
{"formula": "MgCdSi2P4", "space_group": "I-4", "property": "vacancy", "of": {"defect": "Mg vacancy", "charge": 0}, "method": {"name": "r²SCAN supercell, relaxed in a fixed cell", "program": "dft", "known_error": "In 25 pure metals the vacancy's energy was 0.3 eV from the measured one on average and up to 1.1 eV off, and five vacancies other than O's in compounds with a gap were 0.2 to 1.1 eV too low; no alloy or metallic compound was checked, and of magnetic compounds only two oxides, whose O vacancies were 0.3 and 0.9 eV too high."}, "notes": ["It is in a supercell of 64 atoms that repeats every 11.4 Å.", "In the compound the chemical potential of Mg is at most its element's, and wherever it is lower, the vacancy costs less by as much.", "Only the neutral defect was calculated, though in a crystal with a gap a charged one may cost less.", "The remaining notes are on the crystal's structure and ground state.", "The gap in r²SCAN is typically 20 to 30% too narrow, by our tests."], "structure": {"cell": {"a": 5.702, "c": 10.355}, "sites": [["Mg", "2a", 0, 0, 0], ["Cd", "2c", 0, 0.5, 0.25], ["Si", "2b", 0, 0, 0.5], ["Si", "2d", 0, 0.5, 0.75], ["P", "8g", 0.2056, 0.253, 0.6231]], "relaxed_in": "r²SCAN", "starting_structure": "a calculated one from the Open Quantum Materials Database"}, "values": {"formation_energy_with_its_atom_put_in_its_element_eV": 4.36, "the_same_with_no_atom_moved_eV": 4.47, "element_as": "hcp Mg (space group P6_3/mmc)", "change_of_net_moment_muB": 2.0}, "ground_state": {"method": "r²SCAN", "program": "dft", "energy_above_hull_meV_per_atom": 0, "magnetic_order": "none"}, "notes_on_the_results": {"notes": ["Relaxing moves the nearest atoms: 4 P by 0.12 Å inwards.", "The crystal's gap in r²SCAN is 1.72 eV, and the vacancy leaves 2.0 empty states about 0.2 eV above the valence band.", "A learned potential (PET-OMat) gave DFT its first guess, and found no other low minimum by pushing the atoms around this vacancy. Two further starting structures for DFT had a new bond between two of the vacancy's anions. Those gave no clearly lower form."]}, "run_times": {"this_property": ["The learned potential PET-OMat, relaxations of a supercell with a vacancy (63 atoms, 1 defect position): 32 s on 16 vCPUs (AMD EPYC).", "r²SCAN relaxation in a fixed cell, 7 runs (9 k-points): from 19 s (63 atoms, 5 steps) to 54 s (63 atoms, spin-polarised, 4 steps) on 16 vCPUs (AMD EPYC), summing to 4.3 min.", "r²SCAN single point, 14 runs (63 atoms, spin-polarised): from 20 s to 76 s (both of those: 9 k-points) on 16 vCPUs (AMD EPYC), summing to 8.8 min.", "r²SCAN single point, 2 runs (8 atoms): 6 s (72 k-points) and 6 s (128 k-points) on 4 vCPUs (AMD EPYC).", "Together these used 3.7 vCPU-hours.", "Its runs, timed or not, include those on the perfect crystal, but not any shared ones behind its element's energy."]}}